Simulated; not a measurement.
{"formula": "Pa2SnS6", "space_group": "C2/c", "property": "relaxed structure and formation energy", "method": {"name": "r²SCAN+rVV10", "program": "dft", "known_error": "On compounds of Pa to Cm in our tests, with or without rVV10, it missed over 50 measured formation enthalpies by 0.07 to 0.08 eV per atom and 147 volumes by 2.2% on average. Its competing phases and elements may have used any of our builds. Put on one zero, their energies agreed within 0.13 meV per atom in nine of ten, but about one magnetic run in fifty ended in another state."}, "notes": ["The values with spin–orbit coupling rest on a further run, with no atom moved. All the others leave it out. With Pa to Cm we haven't tested the coupling's effect on the formation energy against measurement, and it can differ much between functionals and between programs.", "The hull is built from a list of measured and predicted phases of these elements, in the same method. Most of those were relaxed by a learned potential and then loosely by DFT, which in a few left the potential's cell as it was.", "In our tests the cohesive energies of Th to Cm missed by up to 1 eV per atom.", "A label such as S1 counts that element's sites, in the structure's order.", "Our list of phases has no other structure of this formula, so none was compared.", "Few compounds of Pa have been made, so a missing competing phase is likelier than usual.", "Protactinium has no stable isotope, so this crystal is radioactive.", "The gap in r²SCAN+rVV10 is typically 20 to 30% too narrow, by our tests.", "With spin–orbit coupling a gap in r²SCAN+rVV10 is usually too narrow, so it needn't be nearer the real one than the gap without."], "caution": "Some of these results are doubtful; see the notes after them.", "values": {"formation_energy_eV_per_atom": -1.408, "energy_above_hull_meV_per_atom": 89, "cohesive_energy_eV_per_atom": 5.37, "band_gap_eV": 1.53, "gap_is_direct": false, "least_direct_gap_eV": 1.58, "density_g_per_cm3": 5.06, "volume_Å3_per_atom": 28.21, "magnetic_order": "none", "formation_energy_with_spin_orbit_eV_per_atom": -1.421, "band_gap_with_spin_orbit_eV": 1.38, "least_direct_gap_with_spin_orbit_eV": 1.4, "dimensions_of_bonding": 3, "is_polar": false, "nearest_neighbours_Å": {"Pa–S": 2.58, "Sn–S": 2.82}, "neighbours": {"Pa": "6 S at 2.58 to 2.72 Å [PaS₆ octahedron, angles 80 to 103°]", "Sn": "6 S (2 at 2.82, 2 at 2.88 and 2 at 2.91 Å)", "S1": "2 Pa at 2.71 and 2.72 Å and 2 Sn at 2.82 and 2.88 Å", "S2": "2 Pa at 2.58 and 2.60 Å (101° apart)", "S3": "2 Pa at 2.61 and 2.64 Å (99° apart) and 1 Sn at 2.91 Å"}, "shortest_distances_of_other_pairs_Å": {"Pa–Pa": 4.0}, "lowest_mixture_of_other_formulas": [{"formula": "Pa2S5", "space_group": "C2/c", "share_of_atoms": 0.778, "formation_energy_eV_per_atom": -1.776, "structure_is_from": "Alexandria"}, {"formula": "SnS", "space_group": "Pnma", "share_of_atoms": 0.222, "formation_energy_eV_per_atom": -0.522, "structure_is_from": "the Materials Project"}], "energy_above_that_mixture_meV_per_atom": 89}, "structure": {"cell": {"a": 13.001, "b": 12.066, "c": 6.836, "beta": 108.73}, "sites": [["Pa", "8f", 0.2292, 0.0866, 0.4553], ["Sn", "4e", 0, 0.6149, 0.25], ["S", "8f", 0.1324, 0.4522, 0.1569], ["S", "8f", 0.1279, 0.0762, 0.063], ["S", "8f", 0.1364, 0.2547, 0.5718]], "relaxed_in": "r²SCAN+rVV10", "before_relaxation": {"source": "a calculated one from the Alexandria database", "space_group": "C2/c", "cell": {"a": 13.348, "b": 12.427, "c": 6.875, "beta": 103.67}, "sites": [["Pa", "8f", 0.2381, 0.0872, 0.4963], ["Sn", "4e", 0, 0.6075, 0.25], ["S", "8f", 0.1322, 0.4511, 0.1367], ["S", "8f", 0.1354, 0.0604, 0.131], ["S", "8f", 0.1412, 0.2586, 0.5852]]}}, "notes_on_the_results": {"notes": ["DFT reaches this structure both by itself and after a learned potential has taken the relaxation's first steps. No distortion of lower symmetry was looked for, except any that an order of spins or orbitals brings, so the crystal may be unstable against one.", "The crystal's relaxation moved far from the starting structure.", "Through its 6 S, Pa shares edges with 3 Pa and 2 Sn, and corners with 2 Sn. Through its 6 S, Sn shares edges with 4 Pa and 2 Sn, and corners with 4 Pa.", "The formation energy is relative to tetragonal Pa, grey Sn and orthorhombic S₈.", "No moments survive from a start with parallel spins.", "The band gap is indirect, from Γ to a point near k = (0.43, 0.05, 0.11). At their nearest, the two edges' k-points lie 0.27 Å⁻¹ apart. The least direct gap lies at Γ. Here k is in the reciprocal axes of the conventional cell."]}, "run_times": {"relaxation_and_ground_state": ["The learned potential PET-MAD, first guess at the structure, which DFT may not use (18 atoms): 19 s on 4 vCPUs (AMD EPYC).", "r²SCAN+rVV10 single point, 3 runs (18 atoms): from 8 s (81 k-points) to 19 s (24 k-points, spin-polarised) on 16 vCPUs, summing to 41 s.", "r²SCAN+rVV10 single point (18 atoms, 12 k-points): 16 s on 4 vCPUs (Intel Xeon).", "r²SCAN+rVV10 relaxation, 3 runs (18 atoms): from 6 s (12 k-points, 2 steps) to 21 s (12 k-points, 7 steps) on 16 vCPUs, summing to 42 s.", "r²SCAN+rVV10 single point with band energies, 3 runs (18 atoms, 24 k-points): from 10 s (bands at 15 k-points) to 23 s (bands at 68 k-points) on 16 vCPUs (Intel Xeon), summing to 45 s.", "r²SCAN+rVV10+SOC single point with band energies, 2 runs (18 atoms, 12 k-points): 12 s (bands at 11 k-points) and 15 s (with a search for the band edges over many further k-points) on 16 vCPUs.", "Together these used 44 vCPU-minutes."]}}